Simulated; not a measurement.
{"formula": "Ca3Mg7Cu2", "space_group": "R-3m", "property": "plasma frequency and Fermi velocity", "method": {"name": "r²SCAN", "program": "The DFT code and BoltzTraP2 26.3.1", "known_error": "In our tests on 28 metals, its plasma frequencies missed the measured ones by 13% in the median and were mostly too high, most of all in the magnets Fe and FeSn, at 1.7 and 2.6 times the measured."}, "notes": ["BoltzTraP2 interpolated the bands from 4336 irreducible k-points. The sums over the Fermi surface are at 300 K, without spin–orbit coupling. The plasma frequency is Drude's, unscreened. All electrons are taken to have one mean free path λ, which isn't calculated. Correlations that make electrons heavier are left out."], "structure": {"cell": {"a": 6.12, "c": 27.436}, "sites": [["Ca", "3a", 0, 0, 0], ["Ca", "6c", 0, 0, 0.1444], ["Mg", "3b", 0, 0, 0.5], ["Mg", "18h", 0.1662, 0.8338, 0.2607], ["Cu", "6c", 0, 0, 0.3333]], "relaxed_in": "r²SCAN", "starting_structure": "a calculated one from the Alexandria database"}, "values": {"plasma_frequency_eV": 4.8, "rms_fermi_velocity_1e5_m_per_s": 6.37, "resistivity_times_mean_free_path_1e-16_ohm_m2": 14.8, "lowest_plasma_frequency_eV": 4.35, "highest_plasma_frequency_eV": 5.58, "resistivity_times_mean_free_path_along_best_axis_1e-16_ohm_m2": 11.6, "resistivity_times_mean_free_path_along_worst_axis_1e-16_ohm_m2": 17.2}, "ground_state": {"method": "r²SCAN", "program": "dft", "energy_above_hull_meV_per_atom": 58, "magnetic_order": "none"}, "notes_on_the_results": {"notes": ["The plasma frequency is 4.35 eV in the ab plane and 5.58 along c, with a root mean square of 4.80. On their own k-mesh, these sums have 0.54 states per eV and atom at the Fermi level.", "The resistivity times λ is 17.2 × 10⁻¹⁶ Ω m² in the ab plane and 11.6 along c, with a harmonic mean of 14.8."]}, "run_times": {"this_property": ["r²SCAN single point with band energies, 14 runs (12 atoms, 196 k-points): from 8 s (bands at 35 k-points) to 59 s (bands at 1,445 k-points) on 16 vCPUs (AMD EPYC), summing to 6.1 min.", "BoltzTraP2, band interpolation and Boltzmann transport, 5 runs (12 atoms, 9 bands): from 3 s (35 irreducible k-points) to 21 s (1,513 irreducible k-points) on 4 vCPUs (AMD EPYC), summing to 42 s.", "BoltzTraP2, band interpolation and Boltzmann transport (12 atoms, 9 bands, 4,336 irreducible k-points): 58 s on 32 vCPUs (AMD EPYC).", "Together these used 2.2 vCPU-hours."]}}